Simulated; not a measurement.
{"formula": "Cu2CdSiSe4", "space_group": "Pmn2_1", "property": "point defect", "of": {"defect": "F on Se's site", "site": ["Se", "4b", 0.2277, 0.1572, 0.635]}, "method": {"name": "HSE06 supercell at one k-point, with the atoms held where r²SCAN left them after a search in PBEsol, and corrected for its size", "program": "VASP 6.6.1, with our DFT code for the band gap and the permittivities, and pydefect 0.10.1 for the correction", "known_error": "Twenty donors' levels were 0.13 eV from measured ones on average, but the eight deeper than 0.1 eV were 0.3 off and the worst 1.2."}, "notes": ["A DX centre isn't ruled out, since the search has missed that deep state of charge −1 in other such donors. Only the nearest neighbours are listed, so longer bonds may be left out.", "A shallow level's depth isn't the hybrid's own, since the model takes its mass and permittivity from the study in r²SCAN.", "The remaining notes are on the crystal's structure and ground state.", "r²SCAN puts Cu's and Ag's filled d levels too high, so such a compound's gap is typically 0.6 to 1.1 eV too narrow, and can close."], "values": {"host_band_gap_eV": 1.57, "stable_charges": [1, 0], "further_charges_may_be_stable": true, "transition_levels": [{"charges": "+1/0", "above_valence_band_eV": 1.55, "below_conduction_band_eV": 0.02, "kind": "shallow donor"}]}, "structure": {"cell": {"a": 8.016, "b": 6.809, "c": 6.569}, "sites": [["Cu", "4b", 0.2521, 0.1755, 0], ["Cd", "2a", 0, 0.6514, 0.0052], ["Si", "2a", 0, 0.3218, 0.5073], ["Se", "2a", 0, 0.2924, 0.1576], ["Se", "2a", 0, 0.6474, 0.6003], ["Se", "4b", 0.2277, 0.1572, 0.635]], "relaxed_in": "r²SCAN", "starting_structure": "a calculated one from the Materials Project"}, "ground_state": {"method": "r²SCAN", "program": "our DFT code", "energy_above_hull_meV_per_atom": 0, "magnetic_order": "none"}, "notes_on_the_results": {"notes": ["Charges from +1 to −1 were calculated, in a supercell of 48 atoms whose images lie 9.5 Å apart. There, at one mean-value k-point, away from Γ, VASP relaxed eleven defect structures with PBEsol, and then, with r²SCAN, the best at each charge that the defect held. A relaxation stops, often at its first step in the second functional, once it is predicted to gain under 4 meV more in the first or 8 meV in the second, and that gain is counted. One that runs out of steps may have up to 50 meV left. The size correction (after Kumagai and Oba) uses a static permittivity of 10.0 to 11.0 by axis. Of three sites it is on the one that is lowest at a charge of +1, by 0.18 and 0.24 eV in PBEsol. Its other charges were started only there, and on another site its levels may differ.", "VASP then ran HSE06 on three of the defect's structures and on the perfect cell, with the atoms held. Those are the states that were stable in r²SCAN or might become so, and the hybrid hasn't tested any other charge. The valence-band top is the perfect cell's highest level, moved by r²SCAN's step from its k-point to the true top, and the gap of 1.6 eV is HSE06's by our DFT code.", "As the Fermi level rises through the gap, the defect's charge goes from +1 to 0. (+1/0) is shallow: no deeper state of its electron was found, and a hydrogen-like model with a calculated band mass of 0.14 free-electron masses binds it by roughly 0.017 eV. No negative state was found to be stable in the gap (though the crossing (+1/−1) lies only 0.15 eV inside the conduction band).", "Counting from the valence-band top, the study from r²SCAN's energies, in the same gap, has (+1/−1) at 1.54 eV.", "At a charge of +1, it has 1 Si at 1.61 Å, where Se had 1 Si at 2.30 Å, 2 Cu at 2.41 to 2.44 Å and 1 Cd at 2.68 Å, and lies 0.8 Å off the site."]}, "run_times": {"this_property": ["Our DFT code, r²SCAN single point (16 atoms, 36 k-points): 22 s on 4 vCPUs (AMD EPYC).", "Our DFT code, HSE06 single point with band energies (16 atoms, 54 k-points, bands at 1 k-point): 3.5 min on 16 vCPUs (AMD EPYC).", "Our DFT code, r²SCAN single point with band energies (16 atoms, 54 k-points, bands at 4 k-points): 33 s on 4 vCPUs (AMD EPYC).", "Our DFT code, r²SCAN DFPT Γ-point phonons, permittivity and Born charges with their ground state (16 atoms, 120 k-points, further k-points of its own for the field's response): 5.0 min on 16 vCPUs (AMD EPYC).", "pydefect, finite-size charge corrections, 12 runs: 2 s each on 4 vCPUs, summing to 24 s.", "Its runs, timed or not, include those on the perfect crystal, and the semilocal search for the defect's structures."]}}